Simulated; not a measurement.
{"material": "amorphous Hf₀.₅Y₀.₅O₁.₅N₀.₁₇ on 4H-SiC", "family": "amorphous insulators on GaN and silicon carbide", "design": {"channel": "4H-SiC", "host": "Y", "guest": "Hf", "share": 0.5, "nitrogen": 0.1}, "what": "one periodic stack of partly crystallised Hf₀.₅Y₀.₅O₁.₅N₀.₁₇ and 4H-SiC(0001), with two interfaces", "formula": "Hf17Y17C120H24N7O61Si120", "method": "Quenched from the melt with the learned potential PET-MAD, and partly relaxed in r²SCAN with the channel's inner planes held. The barriers use this stack's line-up, HSE06 edges for the channel, and dielectric-dependent PBE0 edges for the vibrating glass. The channel is two mirrored halves, whose backs are capped with hydrogen and face each other across a gap.", "check_against_measurements": {"summary": "Barriers for holes were compared with 18 photoemission values from three groups, mostly of simple oxides on GaN. A change of insulator within one group's values was 0.63 eV off, against 1.03 eV for predicting no change, but among the metal oxides alone it was hardly better than predicting no change. Barriers for electrons failed the same check (1.6 eV off, no better than no change), and oxynitrides, the interface's own dipole and the other properties are unchecked.", "properties": {"barrier for holes": {"bar": "missed, with an error in a change of 0.63 eV, where 0.5 was allowed and predicting no change gives 1.03", "least_change_taken_as_resolved": "0.65 eV"}}, "failed": {"barrier for electrons": "an error in a change of 1.63 eV, against a bar of 0.50 and 1.60 for predicting no change"}}, "known_limit": "Against 12 measured cases on GaN and SiC, ten of this method's conduction edges were within about 0.8 eV, as often high as low. MgO's was about 3 eV too low, and that of an oxide of Al and Ti 1.5 eV too high. So a change in the barrier for electrons between insulators was no better than predicting none.", "caveats": ["By our own rule, a cell is partly crystallised if its cations' strongest Bragg peak is over half a perfect crystal's. Glassy ones have 0.15 to 0.4 of it, and some lie between.", "The hybrid's gaps of these glasses can miss those of real films by about 2 eV either way. Silica's is 9.9 eV against a measured 8.9 (Afanas'ev and Stesmans, 2000), and MgO's barriers on GaN are 2.3 eV for holes and 0.1 for electrons, against a measured 1.2 and 2.8 (Supardan and colleagues, 2019)."], "against_photoemission": "This very pair wasn't compared. In the check's Al₂Hf₂O₇ on 4H-SiC, the insulator's conduction edge over the channel's valence edge is 0.24 eV below one group's measured value, and the barrier for holes is 1.01 eV above one group's measured value. In the check's HfO₂ on 4H-SiC, the insulator's conduction edge over the channel's valence edge is 0.23 eV above one group's measured value, and the barrier for holes is 0.57 eV above one group's measured value. Nitrogen moves the valence edge, and this design may miss by another amount.", "quench_ps": 14.1, "partly_crystallised": true, "strongest_bragg_peak_of_the_cations": 0.515, "barriers_ev": {"electrons": -0.154, "holes": 1.989}, "r2scan_gap_at_one_k_point_ev": 2.183, "largest_force_left_ev_angstrom": 0.095, "structure_from_learned_potential": {"lattice_angstrom": [[9.228, 5.328, 0.0], [-9.228, 5.328, 0.0], [0.0, 0.0, 44.582]], "sites_fractional": [["Si", 0.0047, 0.5109, 0.6157], ["Si", 0.1635, 0.8418, 0.6156], ["Si", 0.0012, 0.0075, 0.6155], ["Si", 0.168, 0.3409, 0.615], ["Si", 0.3299, 0.67, 0.6126], ["Si", 0.3338, 0.1706, 0.6176], ["Si", 0.5019, 0.5003, 0.6139], ["Si", 0.662, 0.8288, 0.6127], ["Si", 0.5006, 0.0012, 0.616], ["Si", 0.6678, 0.3349, 0.6169], ["Si", 0.8348, 0.6737, 0.6163], ["Si", 0.8317, 0.1658, 0.6141], ["C", 0.1664, 0.6742, 0.6005], ["C", 0.3348, 0.0033, 0.6021], ["C", 0.1685, 0.1728, 0.601], ["C", 0.3355, 0.5048, 0.6002], ["C", 0.4984, 0.8356, 0.6002], ["C", 0.5021, 0.3342, 0.6015], ["C", 0.6673, 0.6666, 0.6001], ["C", 0.8302, 0.9993, 0.6006], ["C", 0.6658, 0.1681, 0.6013], ["C", 0.8337, 0.504, 0.6025], ["C", 0.9989, 0.8386, 0.6006], ["C", 0.9981, 0.3375, 0.6016], ["Si", 0.1661, 0.668, 0.5581], ["Si", 0.3335, 0.0007, 0.5592], ["Si", 0.1673, 0.1676, 0.5589], ["Si", 0.3337, 0.5003, 0.558], ["Si", 0.4995, 0.8341, 0.5578], ["Si", 0.5003, 0.333, 0.5589], ["Si", 0.6673, 0.6665, 0.558], ["Si", 0.8331, 0.9999, 0.5582], ["Si", 0.666, 0.167, 0.5586], ["Si", 0.8331, 0.5006, 0.5592], ["Si", 0.9999, 0.8343, 0.5586], ["Si", 0.9994, 0.3339, 0.5587], ["C", 0.1667, 0.5, 0.5442], ["C", 0.3333, 0.8333, 0.5442], ["C", 0.1667, 1.0, 0.5442], ["C", 0.3333, 0.3333, 0.5442], ["C", 0.5, 0.6667, 0.5442], ["C", 0.5, 0.1667, 0.5442], ["C", 0.6667, 0.5, 0.5442], ["C", 0.8333, 0.8333, 0.5442], ["C", 0.6667, 1.0, 0.5442], ["C", 0.8333, 0.3333, 0.5442], ["C", 0.0, 0.6667, 0.5442], ["C", 0.0, 0.1667, 0.5442], ["Si", 0.1667, 0.5, 0.5017], ["Si", 0.3333, 0.8333, 0.5017], ["Si", 0.1667, 1.0, 0.5017], ["Si", 0.3333, 0.3333, 0.5017], ["Si", 0.5, 0.6667, 0.5017], ["Si", 0.5, 0.1667, 0.5017], ["Si", 0.6667, 0.5, 0.5017], ["Si", 0.8333, 0.8333, 0.5017], ["Si", 0.6667, 1.0, 0.5017], ["Si", 0.8333, 0.3333, 0.5017], ["Si", 0.0, 0.6667, 0.5017], ["Si", 0.0, 0.1667, 0.5017], ["C", 0.1667, 0.6667, 0.4876], ["C", 0.3333, 0.0, 0.4876], ["C", 0.1667, 0.1667, 0.4876], ["C", 0.3333, 0.5, 0.4876], ["C", 0.5, 0.8333, 0.4876], ["C", 0.5, 0.3333, 0.4876], ["C", 0.6667, 0.6667, 0.4876], ["C", 0.8333, 0.0, 0.4876], ["C", 0.6667, 0.1667, 0.4876], ["C", 0.8333, 0.5, 0.4876], ["C", 0.0, 0.8333, 0.4876], ["C", 0.0, 0.3333, 0.4876], ["Si", 0.1667, 0.6667, 0.4452], ["Si", 0.3333, 0.0, 0.4452], ["Si", 0.1667, 0.1667, 0.4452], ["Si", 0.3333, 0.5, 0.4452], ["Si", 0.5, 0.8333, 0.4452], ["Si", 0.5, 0.3333, 0.4452], ["Si", 0.6667, 0.6667, 0.4452], ["Si", 0.8333, 0.0, 0.4452], ["Si", 0.6667, 0.1667, 0.4452], ["Si", 0.8333, 0.5, 0.4452], ["Si", 0.0, 0.8333, 0.4452], ["Si", 0.0, 0.3333, 0.4452], ["C", 1.0, 0.5, 0.4313], ["C", 0.1667, 0.8333, 0.4313], ["C", 0.0, 0.0, 0.4313], ["C", 0.1667, 0.3333, 0.4313], ["C", 0.3333, 0.6667, 0.4313], ["C", 0.3333, 0.1667, 0.4313], ["C", 0.5, 0.5, 0.4313], ["C", 0.6667, 0.8333, 0.4313], ["C", 0.5, 1.0, 0.4313], ["C", 0.6667, 0.3333, 0.4313], ["C", 0.8333, 0.6667, 0.4313], ["C", 0.8333, 0.1667, 0.4313], ["Si", 1.0, 0.5, 0.3888], ["Si", 0.1667, 0.8333, 0.3888], ["Si", 0.0, 0.0, 0.3888], ["Si", 0.1667, 0.3333, 0.3888], ["Si", 0.3333, 0.6667, 0.3888], ["Si", 0.3333, 0.1667, 0.3888], ["Si", 0.5, 0.5, 0.3888], ["Si", 0.6667, 0.8333, 0.3888], ["Si", 0.5, 1.0, 0.3888], ["Si", 0.6667, 0.3333, 0.3888], ["Si", 0.8333, 0.6667, 0.3888], ["Si", 0.8333, 0.1667, 0.3888], ["C", 0.1667, 0.6667, 0.3746], ["C", 0.3333, 0.0, 0.3746], ["C", 0.1667, 0.1667, 0.3746], ["C", 0.3333, 0.5, 0.3746], ["C", 0.5, 0.8333, 0.3746], ["C", 0.5, 0.3333, 0.3746], ["C", 0.6667, 0.6667, 0.3746], ["C", 0.8333, 0.0, 0.3746], ["C", 0.6667, 0.1667, 0.3746], ["C", 0.8333, 0.5, 0.3746], ["C", 0.0, 0.8333, 0.3746], ["C", 0.0, 0.3333, 0.3746], ["H", 0.1667, 0.6667, 0.3506], ["H", 0.3333, 0.0, 0.3506], ["H", 0.1667, 0.1667, 0.3506], ["H", 0.3333, 0.5, 0.3506], ["H", 0.5, 0.8333, 0.3506], ["H", 0.5, 0.3333, 0.3506], ["H", 0.6667, 0.6667, 0.3506], ["H", 0.8333, 0.0, 0.3506], ["H", 0.6667, 0.1667, 0.3506], ["H", 0.8333, 0.5, 0.3506], ["H", 0.0, 0.8333, 0.3506], ["H", 0.0, 0.3333, 0.3506], ["Si", 0.9996, 0.4986, 0.9986], ["Si", 0.1635, 0.8325, 0.9992], ["Si", 0.0036, 0.0038, 0.0001], ["Si", 0.1712, 0.3329, 0.9987], ["Si", 0.3322, 0.668, 0.9994], ["Si", 0.3359, 0.1627, 0.0014], ["Si", 0.5011, 0.5013, 0.0032], ["Si", 0.6711, 0.8332, 0.9992], ["Si", 0.4992, 0.9958, 0.9992], ["Si", 0.6688, 0.331, 0.0], ["Si", 0.827, 0.6594, 0.9996], ["Si", 0.8348, 0.1676, 0.9991], ["C", 0.1649, 0.6658, 0.0133], ["C", 0.3336, 0.9957, 0.0142], ["C", 0.1705, 0.1682, 0.0143], ["C", 0.3317, 0.5005, 0.0139], ["C", 0.5011, 0.8316, 0.0135], ["C", 0.5024, 0.332, 0.0144], ["C", 0.6678, 0.667, 0.0153], ["C", 0.8362, 0.0029, 0.0138], ["C", 0.6662, 0.1638, 0.0134], ["C", 0.8337, 0.4975, 0.014], ["C", 0.9959, 0.8311, 0.013], ["C", 0.003, 0.3328, 0.0126], ["Si", 0.1662, 0.6666, 0.056], ["Si", 0.3334, 0.9988, 0.0565], ["Si", 0.167, 0.1672, 0.0566], ["Si", 0.3323, 0.5002, 0.0565], ["Si", 0.5001, 0.833, 0.0561], ["Si", 0.5008, 0.3329, 0.0568], ["Si", 0.6674, 0.6674, 0.0569], ["Si", 0.8338, 0.0007, 0.0562], ["Si", 0.6665, 0.1659, 0.0562], ["Si", 0.8336, 0.4998, 0.0563], ["Si", 0.9989, 0.8327, 0.0559], ["Si", 0.0007, 0.3331, 0.0558], ["C", 0.1667, 0.5, 0.0705], ["C", 0.3333, 0.8333, 0.0705], ["C", 0.1667, 1.0, 0.0705], ["C", 0.3333, 0.3333, 0.0705], ["C", 0.5, 0.6667, 0.0705], ["C", 0.5, 0.1667, 0.0705], ["C", 0.6667, 0.5, 0.0705], ["C", 0.8333, 0.8333, 0.0705], ["C", 0.6667, 1.0, 0.0705], ["C", 0.8333, 0.3333, 0.0705], ["C", 0.0, 0.6667, 0.0705], ["C", 0.0, 0.1667, 0.0705], ["Si", 0.1667, 0.5, 0.113], ["Si", 0.3333, 0.8333, 0.113], ["Si", 0.1667, 1.0, 0.113], ["Si", 0.3333, 0.3333, 0.113], ["Si", 0.5, 0.6667, 0.113], ["Si", 0.5, 0.1667, 0.113], ["Si", 0.6667, 0.5, 0.113], ["Si", 0.8333, 0.8333, 0.113], ["Si", 0.6667, 1.0, 0.113], ["Si", 0.8333, 0.3333, 0.113], ["Si", 0.0, 0.6667, 0.113], ["Si", 0.0, 0.1667, 0.113], ["C", 0.1667, 0.6667, 0.1271], ["C", 0.3333, 0.0, 0.1271], ["C", 0.1667, 0.1667, 0.1271], ["C", 0.3333, 0.5, 0.1271], ["C", 0.5, 0.8333, 0.1271], ["C", 0.5, 0.3333, 0.1271], ["C", 0.6667, 0.6667, 0.1271], ["C", 0.8333, 0.0, 0.1271], ["C", 0.6667, 0.1667, 0.1271], ["C", 0.8333, 0.5, 0.1271], ["C", 0.0, 0.8333, 0.1271], ["C", 0.0, 0.3333, 0.1271], ["Si", 0.1667, 0.6667, 0.1694], ["Si", 0.3333, 0.0, 0.1694], ["Si", 0.1667, 0.1667, 0.1694], ["Si", 0.3333, 0.5, 0.1694], ["Si", 0.5, 0.8333, 0.1694], ["Si", 0.5, 0.3333, 0.1694], ["Si", 0.6667, 0.6667, 0.1694], ["Si", 0.8333, 0.0, 0.1694], ["Si", 0.6667, 0.1667, 0.1694], ["Si", 0.8333, 0.5, 0.1694], ["Si", 0.0, 0.8333, 0.1694], ["Si", 0.0, 0.3333, 0.1694], ["C", 1.0, 0.5, 0.1834], ["C", 0.1667, 0.8333, 0.1834], ["C", 0.0, 0.0, 0.1834], ["C", 0.1667, 0.3333, 0.1834], ["C", 0.3333, 0.6667, 0.1834], ["C", 0.3333, 0.1667, 0.1834], ["C", 0.5, 0.5, 0.1834], ["C", 0.6667, 0.8333, 0.1834], ["C", 0.5, 1.0, 0.1834], ["C", 0.6667, 0.3333, 0.1834], ["C", 0.8333, 0.6667, 0.1834], ["C", 0.8333, 0.1667, 0.1834], ["Si", 1.0, 0.5, 0.2259], ["Si", 0.1667, 0.8333, 0.2259], ["Si", 0.0, 0.0, 0.2259], ["Si", 0.1667, 0.3333, 0.2259], ["Si", 0.3333, 0.6667, 0.2259], ["Si", 0.3333, 0.1667, 0.2259], ["Si", 0.5, 0.5, 0.2259], ["Si", 0.6667, 0.8333, 0.2259], ["Si", 0.5, 1.0, 0.2259], ["Si", 0.6667, 0.3333, 0.2259], ["Si", 0.8333, 0.6667, 0.2259], ["Si", 0.8333, 0.1667, 0.2259], ["C", 0.1667, 0.6667, 0.2401], ["C", 0.3333, 0.0, 0.2401], ["C", 0.1667, 0.1667, 0.2401], ["C", 0.3333, 0.5, 0.2401], ["C", 0.5, 0.8333, 0.2401], ["C", 0.5, 0.3333, 0.2401], ["C", 0.6667, 0.6667, 0.2401], ["C", 0.8333, 0.0, 0.2401], ["C", 0.6667, 0.1667, 0.2401], ["C", 0.8333, 0.5, 0.2401], ["C", 0.0, 0.8333, 0.2401], ["C", 0.0, 0.3333, 0.2401], ["H", 0.1667, 0.6667, 0.2641], ["H", 0.3333, 0.0, 0.2641], ["H", 0.1667, 0.1667, 0.2641], ["H", 0.3333, 0.5, 0.2641], ["H", 0.5, 0.8333, 0.2641], ["H", 0.5, 0.3333, 0.2641], ["H", 0.6667, 0.6667, 0.2641], ["H", 0.8333, 0.0, 0.2641], ["H", 0.6667, 0.1667, 0.2641], ["H", 0.8333, 0.5, 0.2641], ["H", 0.0, 0.8333, 0.2641], ["H", 0.0, 0.3333, 0.2641], ["Y", 0.8752, 0.3526, 0.678], ["O", 0.8412, 0.4189, 0.7263], ["O", 0.6765, 0.3246, 0.6544], ["O", 0.1511, 0.8457, 0.6526], ["Y", 0.1663, 0.2669, 0.8091], ["N", 0.7391, 0.4296, 0.9039], ["O", 0.5075, 0.5102, 0.6509], ["Y", 0.4921, 0.449, 0.7403], ["O", 0.6758, 0.3335, 0.9625], ["O", 0.0209, 0.5317, 0.6527], ["O", 0.5021, 0.2171, 0.8475], ["O", 0.1623, 0.8366, 0.9629], ["Y", 0.8764, 0.8345, 0.9342], ["O", 0.5013, 0.979, 0.7895], ["Hf", 0.7, 0.0167, 0.8042], ["O", 0.0151, 0.3382, 0.7705], ["Hf", 0.8991, 0.6179, 0.7426], ["O", 0.7879, 0.8886, 0.7046], ["O", 0.8897, 0.1764, 0.8222], ["O", 0.011, 0.3033, 0.7132], ["Hf", 0.6217, 0.4611, 0.9359], ["O", 0.8027, 0.6371, 0.9627], ["O", 0.5758, 0.4468, 0.7857], ["Y", 0.4985, 0.41, 0.8687], ["O", 0.0792, 0.041, 0.9046], ["O", 0.9996, 0.9707, 0.8431], ["Y", 0.5063, 0.5901, 0.804], ["N", 0.0254, 0.4757, 0.8966], ["O", 0.8201, 0.1522, 0.6518], ["Hf", 0.9226, 0.4062, 0.8071], ["O", 0.8252, 0.1755, 0.9614], ["Y", 0.1834, 0.2102, 0.6799], ["O", 0.7265, 0.8384, 0.7988], ["Y", 0.2175, 0.0244, 0.7438], ["O", 0.4997, 0.8062, 0.7], ["O", 0.539, 0.699, 0.7568], ["Y", 0.2215, 0.7592, 0.6864], ["O", 0.0317, 0.7447, 0.7107], ["Hf", 0.6754, 0.99, 0.937], ["O", 0.6202, 0.6284, 0.9108], ["Y", 0.8899, 0.7695, 0.8153], ["O", 0.3034, 0.4282, 0.7706], ["Y", 0.5023, 0.218, 0.7995], ["O", 0.1224, 0.2715, 0.8658], ["Hf", 0.2177, 0.1821, 0.9362], ["O", 0.3378, 0.4743, 0.7078], ["O", 0.2701, 0.1398, 0.7884], ["Y", 0.4876, 0.1589, 0.6849], ["O", 0.3264, 0.6692, 0.9621], ["O", 0.3056, 0.9559, 0.889], ["Hf", 0.1797, 0.4512, 0.7395], ["O", 0.645, 0.6516, 0.8471], ["O", 0.8195, 0.4332, 0.8405], ["Y", 0.9087, 0.0923, 0.8691], ["O", 0.9358, 0.5774, 0.7848], ["O", 0.7595, 0.1648, 0.903], ["O", 0.7746, 0.9185, 0.9021], ["O", 0.1235, 0.4781, 0.8244], ["Hf", 0.8307, 0.2305, 0.7436], ["Hf", 0.1739, 0.4726, 0.8672], ["Hf", 0.1088, 0.912, 0.8746], ["O", 0.6944, 0.1356, 0.7066], ["O", 0.637, 0.9516, 0.849], ["O", 0.8376, 0.692, 0.6529], ["O", 0.5145, 0.9958, 0.6538], ["O", 0.4015, 0.2317, 0.7243], ["O", 0.3359, 0.151, 0.965], ["Hf", 0.5897, 0.7586, 0.8793], ["O", 0.503, 0.5039, 0.9669], ["Hf", 0.6838, 0.9743, 0.6787], ["Hf", 0.4467, 0.623, 0.6744], ["N", 0.6905, 0.8448, 0.9616], ["O", 0.174, 0.3647, 0.651], ["Hf", 0.7555, 0.825, 0.7493], ["N", 0.3752, 0.6052, 0.8838], ["O", 0.9339, 0.8201, 0.7657], ["O", 0.9812, 0.751, 0.9019], ["O", 0.0275, 0.7349, 0.8463], ["Hf", 0.9119, 0.5586, 0.8767], ["Hf", 0.9487, 0.8598, 0.6814], ["O", 0.7221, 0.6239, 0.7311], ["O", 0.3234, 0.6719, 0.6506], ["Y", 0.4446, 0.847, 0.7462], ["Y", 0.3767, 0.5353, 0.9324], ["O", 0.5122, 0.8864, 0.9064], ["O", 0.9872, 0.4849, 0.9622], ["N", 0.3407, 0.1757, 0.6553], ["O", 0.0798, 0.0283, 0.7123], ["O", 0.0219, 0.0213, 0.9634], ["O", 0.7349, 0.2427, 0.7838], ["O", 0.6347, 0.8079, 0.6499], ["Y", 0.5461, 0.0743, 0.8758], ["Y", 0.3015, 0.8262, 0.9311], ["O", 0.2263, 0.6517, 0.7358], ["O", 0.5007, 0.986, 0.9615], ["O", 0.1903, 0.3325, 0.9606], ["O", 0.3474, 0.9483, 0.7182], ["O", 0.3618, 0.4089, 0.832], ["Hf", 0.8553, 0.354, 0.9297], ["N", 0.4035, 0.338, 0.9151], ["O", 0.7522, 0.0184, 0.757], ["N", 0.9987, 0.0185, 0.6535]]}, "structure_after_r2scan": {"lattice_angstrom": [[9.228, 5.328, 0.0], [-9.228, 5.328, 0.0], [0.0, 0.0, 44.582]], "sites_fractional": [["Si", 0.0039, 0.5083, 0.6155], ["Si", 0.1628, 0.839, 0.6154], ["Si", 1.0, 0.0047, 0.6155], ["Si", 0.1672, 0.3386, 0.6148], ["Si", 0.3297, 0.6676, 0.6122], ["Si", 0.3342, 0.1687, 0.6176], ["Si", 0.5021, 0.4988, 0.6135], ["Si", 0.6616, 0.827, 0.6123], ["Si", 0.5006, 0.9992, 0.6159], ["Si", 0.6679, 0.3332, 0.6168], ["Si", 0.8338, 0.6713, 0.6158], ["Si", 0.8311, 0.164, 0.6139], ["C", 0.1661, 0.6721, 0.6005], ["C", 0.3342, 0.0012, 0.6022], ["C", 0.1679, 0.1706, 0.6012], ["C", 0.3349, 0.5027, 0.6001], ["C", 0.498, 0.8337, 0.6], ["C", 0.5019, 0.3326, 0.6015], ["C", 0.667, 0.6652, 0.5997], ["C", 0.8298, 0.9978, 0.6006], ["C", 0.6655, 0.1665, 0.6012], ["C", 0.8334, 0.5023, 0.6024], ["C", 0.9986, 0.8366, 0.6005], ["C", 0.9978, 0.3355, 0.6015], ["Si", 0.1662, 0.6678, 0.5581], ["Si", 0.3335, 0.0003, 0.5591], ["Si", 0.1673, 0.1672, 0.5589], ["Si", 0.3336, 0.5, 0.5579], ["Si", 0.4994, 0.8338, 0.5578], ["Si", 0.5003, 0.3327, 0.5588], ["Si", 0.6672, 0.6662, 0.5578], ["Si", 0.833, 0.9995, 0.5581], ["Si", 0.6659, 0.1667, 0.5586], ["Si", 0.833, 0.5002, 0.5591], ["Si", 0.9999, 0.834, 0.5585], ["Si", 0.9992, 0.3335, 0.5586], ["C", 0.1667, 0.5, 0.5442], ["C", 0.3333, 0.8333, 0.5442], ["C", 0.1667, 1.0, 0.5442], ["C", 0.3333, 0.3333, 0.5442], ["C", 0.5, 0.6667, 0.5442], ["C", 0.5, 0.1667, 0.5442], ["C", 0.6667, 0.5, 0.5442], ["C", 0.8333, 0.8333, 0.5442], ["C", 0.6667, 1.0, 0.5442], ["C", 0.8333, 0.3333, 0.5442], ["C", 0.0, 0.6667, 0.5442], ["C", 0.0, 0.1667, 0.5442], ["Si", 0.1667, 0.5, 0.5017], ["Si", 0.3333, 0.8333, 0.5017], ["Si", 0.1667, 1.0, 0.5017], ["Si", 0.3333, 0.3333, 0.5017], ["Si", 0.5, 0.6667, 0.5017], ["Si", 0.5, 0.1667, 0.5017], ["Si", 0.6667, 0.5, 0.5017], ["Si", 0.8333, 0.8333, 0.5017], ["Si", 0.6667, 1.0, 0.5017], ["Si", 0.8333, 0.3333, 0.5017], ["Si", 0.0, 0.6667, 0.5017], ["Si", 0.0, 0.1667, 0.5017], ["C", 0.1667, 0.6667, 0.4876], ["C", 0.3333, 0.0, 0.4876], ["C", 0.1667, 0.1667, 0.4876], ["C", 0.3333, 0.5, 0.4876], ["C", 0.5, 0.8333, 0.4876], ["C", 0.5, 0.3333, 0.4876], ["C", 0.6667, 0.6667, 0.4876], ["C", 0.8333, 0.0, 0.4876], ["C", 0.6667, 0.1667, 0.4876], ["C", 0.8333, 0.5, 0.4876], ["C", 0.0, 0.8333, 0.4876], ["C", 0.0, 0.3333, 0.4876], ["Si", 0.1667, 0.6667, 0.4452], ["Si", 0.3333, 0.0, 0.4452], ["Si", 0.1667, 0.1667, 0.4452], ["Si", 0.3333, 0.5, 0.4452], ["Si", 0.5, 0.8333, 0.4452], ["Si", 0.5, 0.3333, 0.4452], ["Si", 0.6667, 0.6667, 0.4452], ["Si", 0.8333, 0.0, 0.4452], ["Si", 0.6667, 0.1667, 0.4452], ["Si", 0.8333, 0.5, 0.4452], ["Si", 0.0, 0.8333, 0.4452], ["Si", 0.0, 0.3333, 0.4452], ["C", 1.0, 0.5, 0.4313], ["C", 0.1667, 0.8333, 0.4313], ["C", 0.0, 0.0, 0.4313], ["C", 0.1667, 0.3333, 0.4313], ["C", 0.3333, 0.6667, 0.4313], ["C", 0.3333, 0.1667, 0.4313], ["C", 0.5, 0.5, 0.4313], ["C", 0.6667, 0.8333, 0.4313], ["C", 0.5, 1.0, 0.4313], ["C", 0.6667, 0.3333, 0.4313], ["C", 0.8333, 0.6667, 0.4313], ["C", 0.8333, 0.1667, 0.4313], ["Si", 1.0, 0.5, 0.3888], ["Si", 0.1667, 0.8333, 0.3888], ["Si", 0.0, 0.0, 0.3888], ["Si", 0.1667, 0.3333, 0.3888], ["Si", 0.3333, 0.6667, 0.3888], ["Si", 0.3333, 0.1667, 0.3888], ["Si", 0.5, 0.5, 0.3888], ["Si", 0.6667, 0.8333, 0.3888], ["Si", 0.5, 1.0, 0.3888], ["Si", 0.6667, 0.3333, 0.3888], ["Si", 0.8333, 0.6667, 0.3888], ["Si", 0.8333, 0.1667, 0.3888], ["C", 0.1667, 0.6667, 0.3746], ["C", 0.3333, 0.0, 0.3746], ["C", 0.1667, 0.1667, 0.3746], ["C", 0.3333, 0.5, 0.3746], ["C", 0.5, 0.8333, 0.3746], ["C", 0.5, 0.3333, 0.3746], ["C", 0.6667, 0.6667, 0.3746], ["C", 0.8333, 0.0, 0.3746], ["C", 0.6667, 0.1667, 0.3746], ["C", 0.8333, 0.5, 0.3746], ["C", 0.0, 0.8333, 0.3746], ["C", 0.0, 0.3333, 0.3746], ["H", 0.1667, 0.6667, 0.3506], ["H", 0.3333, 0.0, 0.3506], ["H", 0.1667, 0.1667, 0.3506], ["H", 0.3333, 0.5, 0.3506], ["H", 0.5, 0.8333, 0.3506], ["H", 0.5, 0.3333, 0.3506], ["H", 0.6667, 0.6667, 0.3506], ["H", 0.8333, 0.0, 0.3506], ["H", 0.6667, 0.1667, 0.3506], ["H", 0.8333, 0.5, 0.3506], ["H", 0.0, 0.8333, 0.3506], ["H", 0.0, 0.3333, 0.3506], ["Si", 0.999, 0.497, 0.9987], ["Si", 0.1616, 0.831, 0.9996], ["Si", 0.0034, 0.0034, 0.0], ["Si", 0.171, 0.3327, 0.9986], ["Si", 0.3316, 0.6672, 0.9993], ["Si", 0.3352, 0.1616, 0.0011], ["Si", 0.5005, 0.5013, 0.0029], ["Si", 0.6712, 0.8319, 0.9992], ["Si", 0.4994, 0.9952, 0.9994], ["Si", 0.6685, 0.3303, 0.0002], ["Si", 0.8268, 0.6585, 1.0], ["Si", 0.834, 0.1659, 0.9992], ["C", 0.1642, 0.6648, 0.0132], ["C", 0.3332, 0.9951, 0.0141], ["C", 0.1705, 0.1677, 0.0141], ["C", 0.3315, 0.5002, 0.0139], ["C", 0.5009, 0.8308, 0.0134], ["C", 0.5016, 0.3315, 0.014], ["C", 0.6672, 0.6657, 0.0154], ["C", 0.836, 0.002, 0.0138], ["C", 0.666, 0.1633, 0.0134], ["C", 0.8337, 0.4966, 0.0141], ["C", 0.9953, 0.8307, 0.0132], ["C", 0.0025, 0.3316, 0.0125], ["Si", 0.166, 0.6662, 0.056], ["Si", 0.3334, 0.9986, 0.0564], ["Si", 0.1671, 0.1672, 0.0564], ["Si", 0.3323, 0.5001, 0.0564], ["Si", 0.5, 0.8327, 0.056], ["Si", 0.5006, 0.3328, 0.0566], ["Si", 0.6672, 0.6672, 0.0569], ["Si", 0.8338, 0.0005, 0.0562], ["Si", 0.6663, 0.1657, 0.0562], ["Si", 0.8335, 0.4996, 0.0564], ["Si", 0.9985, 0.8325, 0.056], ["Si", 0.0007, 0.3327, 0.0558], ["C", 0.1667, 0.5, 0.0705], ["C", 0.3333, 0.8333, 0.0705], ["C", 0.1667, 1.0, 0.0705], ["C", 0.3333, 0.3333, 0.0705], ["C", 0.5, 0.6667, 0.0705], ["C", 0.5, 0.1667, 0.0705], ["C", 0.6667, 0.5, 0.0705], ["C", 0.8333, 0.8333, 0.0705], ["C", 0.6667, 1.0, 0.0705], ["C", 0.8333, 0.3333, 0.0705], ["C", 0.0, 0.6667, 0.0705], ["C", 0.0, 0.1667, 0.0705], ["Si", 0.1667, 0.5, 0.113], ["Si", 0.3333, 0.8333, 0.113], ["Si", 0.1667, 1.0, 0.113], ["Si", 0.3333, 0.3333, 0.113], ["Si", 0.5, 0.6667, 0.113], ["Si", 0.5, 0.1667, 0.113], ["Si", 0.6667, 0.5, 0.113], ["Si", 0.8333, 0.8333, 0.113], ["Si", 0.6667, 1.0, 0.113], ["Si", 0.8333, 0.3333, 0.113], ["Si", 0.0, 0.6667, 0.113], ["Si", 0.0, 0.1667, 0.113], ["C", 0.1667, 0.6667, 0.1271], ["C", 0.3333, 0.0, 0.1271], ["C", 0.1667, 0.1667, 0.1271], ["C", 0.3333, 0.5, 0.1271], ["C", 0.5, 0.8333, 0.1271], ["C", 0.5, 0.3333, 0.1271], ["C", 0.6667, 0.6667, 0.1271], ["C", 0.8333, 0.0, 0.1271], ["C", 0.6667, 0.1667, 0.1271], ["C", 0.8333, 0.5, 0.1271], ["C", 0.0, 0.8333, 0.1271], ["C", 0.0, 0.3333, 0.1271], ["Si", 0.1667, 0.6667, 0.1694], ["Si", 0.3333, 0.0, 0.1694], ["Si", 0.1667, 0.1667, 0.1694], ["Si", 0.3333, 0.5, 0.1694], ["Si", 0.5, 0.8333, 0.1694], ["Si", 0.5, 0.3333, 0.1694], ["Si", 0.6667, 0.6667, 0.1694], ["Si", 0.8333, 0.0, 0.1694], ["Si", 0.6667, 0.1667, 0.1694], ["Si", 0.8333, 0.5, 0.1694], ["Si", 0.0, 0.8333, 0.1694], ["Si", 0.0, 0.3333, 0.1694], ["C", 1.0, 0.5, 0.1834], ["C", 0.1667, 0.8333, 0.1834], ["C", 0.0, 0.0, 0.1834], ["C", 0.1667, 0.3333, 0.1834], ["C", 0.3333, 0.6667, 0.1834], ["C", 0.3333, 0.1667, 0.1834], ["C", 0.5, 0.5, 0.1834], ["C", 0.6667, 0.8333, 0.1834], ["C", 0.5, 1.0, 0.1834], ["C", 0.6667, 0.3333, 0.1834], ["C", 0.8333, 0.6667, 0.1834], ["C", 0.8333, 0.1667, 0.1834], ["Si", 1.0, 0.5, 0.2259], ["Si", 0.1667, 0.8333, 0.2259], ["Si", 0.0, 0.0, 0.2259], ["Si", 0.1667, 0.3333, 0.2259], ["Si", 0.3333, 0.6667, 0.2259], ["Si", 0.3333, 0.1667, 0.2259], ["Si", 0.5, 0.5, 0.2259], ["Si", 0.6667, 0.8333, 0.2259], ["Si", 0.5, 1.0, 0.2259], ["Si", 0.6667, 0.3333, 0.2259], ["Si", 0.8333, 0.6667, 0.2259], ["Si", 0.8333, 0.1667, 0.2259], ["C", 0.1667, 0.6667, 0.2401], ["C", 0.3333, 0.0, 0.2401], ["C", 0.1667, 0.1667, 0.2401], ["C", 0.3333, 0.5, 0.2401], ["C", 0.5, 0.8333, 0.2401], ["C", 0.5, 0.3333, 0.2401], ["C", 0.6667, 0.6667, 0.2401], ["C", 0.8333, 0.0, 0.2401], ["C", 0.6667, 0.1667, 0.2401], ["C", 0.8333, 0.5, 0.2401], ["C", 0.0, 0.8333, 0.2401], ["C", 0.0, 0.3333, 0.2401], ["H", 0.1667, 0.6667, 0.2641], ["H", 0.3333, 0.0, 0.2641], ["H", 0.1667, 0.1667, 0.2641], ["H", 0.3333, 0.5, 0.2641], ["H", 0.5, 0.8333, 0.2641], ["H", 0.5, 0.3333, 0.2641], ["H", 0.6667, 0.6667, 0.2641], ["H", 0.8333, 0.0, 0.2641], ["H", 0.6667, 0.1667, 0.2641], ["H", 0.8333, 0.5, 0.2641], ["H", 0.0, 0.8333, 0.2641], ["H", 0.0, 0.3333, 0.2641], ["Y", 0.8759, 0.3494, 0.678], ["O", 0.8395, 0.4105, 0.726], ["O", 0.6773, 0.3215, 0.6542], ["O", 0.1479, 0.841, 0.6524], ["Y", 0.1678, 0.2666, 0.8077], ["N", 0.7467, 0.4346, 0.9049], ["O", 0.508, 0.5068, 0.6504], ["Y", 0.5034, 0.4557, 0.7388], ["O", 0.6751, 0.3312, 0.9625], ["O", 0.0194, 0.5271, 0.6524], ["O", 0.512, 0.2153, 0.8496], ["O", 0.1554, 0.8331, 0.9632], ["Y", 0.8797, 0.832, 0.9347], ["O", 0.5066, 0.9352, 0.7895], ["Hf", 0.7073, 0.0061, 0.8032], ["O", 0.0224, 0.3331, 0.7705], ["Hf", 0.9038, 0.6115, 0.7422], ["O", 0.7915, 0.8845, 0.7042], ["O", 0.8969, 0.1752, 0.8228], ["O", 0.0149, 0.2985, 0.7128], ["Hf", 0.6235, 0.4606, 0.9368], ["O", 0.803, 0.636, 0.9631], ["O", 0.604, 0.4764, 0.784], ["Y", 0.5042, 0.4117, 0.8701], ["O", 0.0831, 0.0435, 0.9037], ["O", 0.9862, 0.9496, 0.8442], ["Y", 0.5107, 0.5956, 0.8033], ["N", 0.0268, 0.4611, 0.896], ["O", 0.8209, 0.1501, 0.6515], ["Hf", 0.9232, 0.3947, 0.8073], ["O", 0.8227, 0.169, 0.9614], ["Y", 0.1807, 0.2043, 0.6796], ["O", 0.7303, 0.826, 0.798], ["Y", 0.2268, 0.024, 0.7437], ["O", 0.5029, 0.8029, 0.6992], ["O", 0.5471, 0.6946, 0.7547], ["Y", 0.2239, 0.7554, 0.6854], ["O", 0.0331, 0.7348, 0.7099], ["Hf", 0.6721, 0.9822, 0.9367], ["O", 0.6261, 0.6284, 0.9107], ["Y", 0.8821, 0.7396, 0.8158], ["O", 0.313, 0.4311, 0.7701], ["Y", 0.4903, 0.2547, 0.8036], ["O", 0.1384, 0.2693, 0.8612], ["Hf", 0.2181, 0.1843, 0.9364], ["O", 0.3418, 0.4711, 0.7071], ["O", 0.2644, 0.1362, 0.7881], ["Y", 0.489, 0.1547, 0.6846], ["O", 0.3253, 0.6695, 0.962], ["O", 0.3089, 0.9519, 0.8893], ["Hf", 0.1841, 0.4454, 0.7386], ["O", 0.6568, 0.6471, 0.8466], ["O", 0.8284, 0.4431, 0.8398], ["Y", 0.9182, 0.0863, 0.8684], ["O", 0.9414, 0.5649, 0.7841], ["O", 0.7449, 0.1566, 0.9038], ["O", 0.7793, 0.9188, 0.9026], ["O", 0.1329, 0.4737, 0.8234], ["Hf", 0.8351, 0.2258, 0.7437], ["Hf", 0.1779, 0.466, 0.8661], ["Hf", 0.1108, 0.9072, 0.8744], ["O", 0.6971, 0.1272, 0.7073], ["O", 0.6479, 0.943, 0.8491], ["O", 0.836, 0.6878, 0.6524], ["O", 0.5135, 0.9925, 0.6536], ["O", 0.4098, 0.2315, 0.7253], ["O", 0.3351, 0.1487, 0.9645], ["Hf", 0.6001, 0.7552, 0.8783], ["O", 0.503, 0.5069, 0.9666], ["Hf", 0.6902, 0.9714, 0.6786], ["Hf", 0.4506, 0.6219, 0.6736], ["N", 0.6913, 0.841, 0.9616], ["O", 0.1725, 0.3593, 0.6509], ["Hf", 0.7654, 0.8203, 0.7489], ["N", 0.3879, 0.5861, 0.8786], ["O", 0.9368, 0.8067, 0.7661], ["O", 0.9879, 0.7495, 0.9022], ["O", 0.0405, 0.7318, 0.8467], ["Hf", 0.9197, 0.555, 0.8776], ["Hf", 0.9515, 0.8517, 0.6808], ["O", 0.7316, 0.6224, 0.7284], ["O", 0.324, 0.6673, 0.6503], ["Y", 0.4436, 0.8342, 0.7452], ["Y", 0.3854, 0.545, 0.9315], ["O", 0.5051, 0.8622, 0.9067], ["O", 0.9855, 0.4813, 0.9622], ["N", 0.3407, 0.1716, 0.6555], ["O", 0.0859, 0.0211, 0.7121], ["O", 0.0217, 0.0206, 0.9632], ["O", 0.7377, 0.2311, 0.784], ["O", 0.6353, 0.8047, 0.6495], ["Y", 0.5444, 0.0596, 0.8747], ["Y", 0.3031, 0.834, 0.9329], ["O", 0.224, 0.6424, 0.7343], ["O", 0.5012, 0.9848, 0.9615], ["O", 0.1914, 0.3339, 0.9605], ["O", 0.35, 0.943, 0.7178], ["O", 0.3921, 0.3804, 0.8263], ["Hf", 0.8522, 0.3472, 0.9306], ["N", 0.4044, 0.3402, 0.9158], ["O", 0.7781, 0.0195, 0.7577], ["N", 0.9963, 0.0122, 0.6536]]}, "definitions": "The barrier for holes is the channel's valence edge less the insulator's, and that for electrons is the insulator's conduction edge less the channel's. By our own rule, the glass's valence edge passes over one filled level for every 20 anions, which in oxides usually puts it 0.2 to 0.7 eV under the highest, and with nitrogen can put it further. Its conduction edge passes over up to as many empty levels that are spread over fewer than ten atoms.", "run_times": ["r²SCAN and HSE06 on the channel's crystal (8 atoms): 8 s on 16 vCPUs (Intel Xeon).", "melt, quench and vibrations of the glass with PET-MAD, 6 runs (96 atoms): 2,187 to 2,296 s each on 4 vCPUs (AMD EPYC).", "r²SCAN relaxation of the glass in the DFT code, 6 runs (96 atoms): 299 to 790 s each on 16 vCPUs (AMD EPYC).", "levels of the glass in the DFT code, once with HSE06 and twice with dielectric-dependent PBE0, 6 runs (96 atoms): 404 to 632 s each on 16 vCPUs (AMD EPYC, Intel Xeon).", "melt and quench of the insulator on the channel with PET-MAD, 10 runs (270 atoms): 1,047 to 4,029 s each on 16 vCPUs (AMD EPYC).", "r²SCAN relaxation of the stack in the DFT code, 10 runs (366 atoms): 228 to 447 s each on 16 vCPUs (AMD EPYC, Intel Xeon)."]}